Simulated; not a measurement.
{"formula": "Y2Ir2Zn", "space_group": "Immm", "property": "relaxed structure and formation energy", "method": {"name": "r²SCAN", "program": "our DFT code", "known_error": "On alloys and other crystals with few anions or none in our tests, it missed measured formation enthalpies by 0.05 eV per atom and volumes by 1.5% on average. Its competing phases and elements may have used any of our builds. Put on one zero, their energies agreed within 0.13 meV per atom in nine of ten, but about one magnetic run in fifty ended in another state."}, "notes": ["A learned potential took the relaxation's first steps, and DFT finished it. No distortion of lower symmetry was looked for, except any that an order of spins or orbitals brings, so the crystal may be unstable against one.", "The values with spin–orbit coupling rest on a further run, with no atom moved. All the others leave it out. In our tests on six compounds, our DFT code and VASP differed by 0.01 eV per atom on average in the coupling's effect on the formation energy.", "The hull is built from a list of measured and predicted phases of these elements, in the same method. Most of those were relaxed by a learned potential and then loosely by DFT, which in a few left the potential's cell as it was.", "In our tests the cohesive energies of 22 transition metals missed by 0.4 eV per atom on average, and a compound carries its elements' errors in proportion.", "The states at the Fermi level are averaged over about 0.1 eV.", "The formation energy is relative to hcp Y (ferromagnetic in r²SCAN, unlike the real metal; the moments lower that metal by about 40 meV per Y atom), fcc Ir and hcp Zn.", "Our list of phases has no other structure of this formula, so none was compared."], "structure": {"cell": {"a": 4.122, "b": 5.834, "c": 8.288}, "sites": [["Y", "4i", 0, 0, 0.2969], ["Ir", "4g", 0, 0.2692, 0], ["Zn", "2b", 0, 0.5, 0.5]], "relaxed_in": "r²SCAN", "before_relaxation": {"source": "a calculated one from the Open Quantum Materials Database", "space_group": "Immm", "cell": {"a": 4.167, "b": 5.851, "c": 8.329}, "sites": [["Y", "4i", 0, 0, 0.2959], ["Ir", "4g", 0, 0.2711, 0], ["Zn", "2b", 0, 0.5, 0.5]]}}, "values": {"formation_energy_eV_per_atom": -0.843, "energy_above_hull_meV_per_atom": 0, "cohesive_energy_eV_per_atom": 5.63, "band_gap_eV": 0.0, "states_at_fermi_level_per_eV_per_atom": 0.47, "unenhanced_sommerfeld_coefficient_mJ_per_K2_per_mol_of_atoms": 1.11, "density_g_per_cm3": 10.46, "volume_Å3_per_atom": 19.93, "magnetic_order": "none", "formation_energy_with_spin_orbit_eV_per_atom": -0.832, "band_gap_with_spin_orbit_eV": 0.0, "states_at_fermi_level_with_spin_orbit_per_eV_per_atom": 0.47, "dimensions_of_bonding": 3, "is_polar": false, "nearest_neighbours_Å": {"Ir–Zn": 2.59, "Y–Ir": 2.92}, "neighbours": {"Y": "6 Ir (2 at 2.92 and 4 at 2.98 Å), 4 Zn (2 at 3.21 and 2 at 3.37 Å) and 5 Y (1 at 3.37 and 4 at 3.66 Å)", "Ir": "2 Zn at 2.59 Å, 1 Ir at 2.69 Å and 6 Y (2 at 2.92 and 4 at 2.98 Å)", "Zn": "4 Ir at 2.59 Å and 8 Y (4 at 3.21 and 4 at 3.37 Å) [distorted icosahedron]"}, "lowest_mixture_of_other_formulas": [{"formula": "Y3Ir3Zn", "space_group": "Cmcm", "share_of_atoms": 0.7, "formation_energy_eV_per_atom": -0.836, "structure_is_from": "Alexandria"}, {"formula": "YIrZn", "space_group": "Pnma", "share_of_atoms": 0.3, "formation_energy_eV_per_atom": -0.75, "structure_is_by_analogy": true}], "energy_above_that_mixture_meV_per_atom": -33}, "notes_on_the_results": {"notes": ["The relaxed crystal is itself among the listed phases, one from OQMD.", "No lower state came from starting with parallel spins."]}, "run_times": {"relaxation_and_ground_state": ["The learned potential PET-MAD, first guess at the structure, which DFT may not use (5 atoms): 12 s on 4 vCPUs (AMD EPYC).", "Our DFT code, r²SCAN single point, 5 runs (5 atoms): from 7 s (360 k-points, light settings) to 12 s (360 k-points, spin-polarised, light settings) on 4 vCPUs (AMD EPYC), summing to 48 s.", "Our DFT code, r²SCAN relaxation, 2 runs (5 atoms): 9 s (864 k-points, 4 steps) and 10 s (576 k-points, 6 steps) on 16 vCPUs (AMD EPYC).", "Our DFT code, r²SCAN single point with band energies (5 atoms, 576 k-points, bands at 331 k-points): 17 s on 4 vCPUs (AMD EPYC).", "Our DFT code, r²SCAN single point with density of states (5 atoms, 256 k-points, 2,048-point k-mesh for the density of states): 12 s on 4 vCPUs (AMD EPYC).", "Our DFT code, r²SCAN+SOC single point with density of states (5 atoms, 256 k-points, 2,048-point k-mesh for the density of states): 20 s on 16 vCPUs (AMD EPYC).", "Together these used 16 vCPU-minutes."]}}